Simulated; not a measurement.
{"formula": "MgHgS2", "space_group": "P3m1", "property": "relaxed structure and formation energy", "method": {"name": "r²SCAN", "program": "dft", "known_error": "On compounds other than oxides and halides in our tests, it missed measured formation enthalpies by 0.06 eV per atom and volumes by 1.6% on average. Its competing phases and elements may have used any of our builds. Put on one zero, their energies agreed within 0.13 meV per atom in nine of ten, but about one magnetic run in fifty ended in another state."}, "notes": ["A learned potential took the relaxation's first steps, and DFT finished it. No distortion of lower symmetry was looked for, except any that an order of spins or orbitals brings, so the crystal may be unstable against one.", "The values with spin–orbit coupling rest on a further run, with no atom moved. All the others leave it out.", "The hull is built from a list of measured and predicted phases of these elements, in the same method. Most of those were relaxed by a learned potential and then loosely by DFT, which in a few left the potential's cell as it was.", "A label such as S1 counts that element's sites, in the structure's order.", "The formation energy is relative to hcp Mg, solid Hg and orthorhombic S₈."], "caution": "Some of these results are doubtful; see the notes after them.", "structure": {"cell": {"a": 4.108, "c": 6.66}, "sites": [["Mg", "1a", 0, 0, 0], ["Hg", "1b", "1/3", "2/3", 0.4892], ["S", "1a", 0, 0, 0.6309], ["S", "1b", "1/3", "2/3", 0.105]], "relaxed_in": "r²SCAN", "before_relaxation": {"source": "a calculated one from the Open Quantum Materials Database", "space_group": "P3m1", "cell": {"a": 4.141, "c": 6.693}, "sites": [["Mg", "1a", 0, 0, 0], ["Hg", "1b", "1/3", "2/3", 0.4889], ["S", "1a", 0, 0, 0.6308], ["S", "1b", "1/3", "2/3", 0.1025]]}}, "values": {"formation_energy_eV_per_atom": -0.918, "energy_above_hull_meV_per_atom": 40, "cohesive_energy_eV_per_atom": 2.94, "band_gap_eV": 1.16, "gap_is_direct": true, "least_direct_gap_eV": 1.16, "density_g_per_cm3": 4.93, "volume_Å3_per_atom": 24.34, "magnetic_order": "none", "formation_energy_with_spin_orbit_eV_per_atom": -0.926, "band_gap_with_spin_orbit_eV": 1.13, "least_direct_gap_with_spin_orbit_eV": 1.13, "dimensions_of_bonding": 3, "is_polar": true, "nearest_neighbours_Å": {"Mg–S": 2.46, "Hg–S": 2.55}, "neighbours": {"Mg": "4 S (1 at 2.46 and 3 at 2.47 Å) [MgS₄ tetrahedron]", "Hg": "4 S (3 at 2.55 and 1 at 2.56 Å) [HgS₄ tetrahedron]", "S1": "1 Mg at 2.46 Å and 3 Hg at 2.55 Å", "S2": "3 Mg at 2.47 Å and 1 Hg at 2.56 Å"}, "lowest_mixture_of_other_formulas": [{"formula": "HgS", "space_group": "P3_221", "share_of_atoms": 0.5, "formation_energy_eV_per_atom": -0.24, "structure_is_from": "the Materials Project"}, {"formula": "MgS", "space_group": "Fm-3m", "share_of_atoms": 0.5, "formation_energy_eV_per_atom": -1.677, "structure_is_from": "the Materials Project"}], "energy_above_that_mixture_meV_per_atom": 40}, "notes_on_the_results": {"notes": ["Through its 4 S, Mg shares corners with 6 Mg (Mg–S–Mg 112°) and 6 Hg. Through its 4 S, Hg shares corners with 6 Mg and 6 Hg (Hg–S–Hg 107°).", "Another structure of this formula, one from Alexandria in space group Pna2_1, lies 5 meV per atom below the crystal. That structure has a formation energy of −0.924 eV per atom and 24.4 Å³ per atom, and is listed with 16 atoms in its primitive cell. On its own mesh of k-points, that structure's gap is 1.8 eV in r²SCAN.", "No moments survive from a start with parallel spins.", "The band gap is direct, at Γ.", "Without spin–orbit coupling, a narrow gap in r²SCAN of a compound of Sb, Te, Hg or Tl can be too wide as well as too narrow."]}, "run_times": {"relaxation_and_ground_state": ["The learned potential PET-MAD, first guess at the structure, which DFT may not use (4 atoms): 13 s on 4 vCPUs (Intel Xeon).", "r²SCAN single point, 3 runs (4 atoms): from 5 s (75 k-points) to 8 s (144 k-points, spin-polarised) on 4 vCPUs (AMD EPYC), summing to 20 s.", "r²SCAN relaxation (4 atoms, 144 k-points, 4 steps): 7 s on 4 vCPUs (AMD EPYC).", "r²SCAN single point with band energies, 2 runs (4 atoms, 144 k-points): 5 s (bands at 4 k-points) and 9 s (bands at 103 k-points) on 4 vCPUs (AMD EPYC).", "r²SCAN+SOC single point with band energies (4 atoms, 75 k-points, bands at 7 k-points): 8 s on 4 vCPUs (AMD EPYC).", "Together these used 4.1 vCPU-minutes."]}}